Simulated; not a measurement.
{"formula": "Rh2HfGe", "space_group": "I4/mmm", "property": "optical response and colour of a metal", "method": {"name": "r²SCAN", "program": "dft", "known_error": "In our tests on 21 metals, its reflectance near 633 nm missed the measured one by 4 percentage points in the median, but by 19 to 28 in copper, TiN and AuAl₂, and in an earlier test by 38 in VN."}, "notes": ["The spectrum is that of independent particles, without local fields or spin–orbit coupling. The free electrons' damping isn't calculated, but taken as 0.1 eV. The transitions between bands are smeared by 0.1 eV, and their lifetimes, which would smooth peaks and dips, are left out.", "A reflectance is a flat surface's at normal incidence, and the colour is that of its mirror reflection in daylight. They and ε are means over polarisations. The film is free-standing and has that mean ε, and the sunlight is AM1.5G. The sphere is far smaller than the wavelength, and a value for a range is a mean over photon energy.", "The lowest plasmon is taken as the first energy at which ε₁ rises through zero with an ε₂ under 2, or under 5 if that zero is sharp. The strongest peak of energy loss can lie far higher. Over 8 eV ε₁ often grazes zero, so the plasmon can be many eV wide, and another zero could have counted. Its energy hasn't been tested against measurement."], "caution": "The crystal's structure or ground state is in some doubt; see the notes after the results.", "values": {"unscreened_plasma_energy_of_free_electrons_eV": 2.87, "least_unscreened_plasma_energy_over_polarisations_eV": 1.84, "polarisation_of_plasmon_and_onset": "along c", "lowest_plasmon_eV": 17.76, "interband_onset_eV": null, "reflectance_percent": {"450 nm": 54, "550 nm": 54, "633 nm": 55, "650 nm": 55}, "permittivity_at_633_nm": {"ε1": 6.6, "ε2": 27}, "interband_ε2": {"0.5 eV": 41, "0.75 eV": 26, "1 eV": 17, "1.25 eV": 18, "1.5 eV": 20, "2 eV": 25, "3 eV": 22, "5 eV": 15}, "colour_CIELAB": {"L*": 78, "a*": 1, "b*": 0, "C*": 1}, "sunlight_absorbed_by_an_opaque_piece_percent": 47, "daylight_through_a_10_nm_film_percent": 20, "width_of_hyperbolic_range_eV": 0.0, "absorption_of_a_small_sphere_in_water_um2_per_um3": {"400 to 700 nm": 8.9, "700 to 1350 nm": 3.3}, "mean_interband_ε2_from_800_to_2500_nm": 22}, "structure": {"cell": {"a": 4.058, "c": 7.434}, "sites": [["Rh", "4d", 0, 0.5, 0.25], ["Hf", "2a", 0, 0, 0], ["Ge", "2b", 0, 0, 0.5]], "relaxed_in": "r²SCAN", "starting_structure": "a calculated one from the Alexandria database"}, "ground_state": {"method": "r²SCAN", "program": "dft", "energy_above_hull_meV_per_atom": 69, "magnetic_order": "none"}, "notes_on_the_results": {"notes": ["The free electrons' plasma energy is 2.87 eV (1.8 across c and 4.2 along c). The plasmon is given for light polarised along c, where the crystal conducts best. That polarisation's ε₁ first rises through zero at 1.01 eV, but with an ε₂ of 17 that is too damped to count as a plasmon. The lowest zero that is sharp, or has little loss, is the plasmon at 17.76 eV.", "Up to 8 eV, the mean ε₂ of the transitions between bands has local peaks of 32 at 1.8 eV, 24 at 2.8 eV and 16 at 5.3 eV. For light polarised along c, the ε₂ of the transitions between bands is already over 1 at 0.3 eV, the lowest energy that is looked at, so no onset is given. A clear window, in which it stays under 1 just above the plasmon, is looked for only where the plasmon lies under 5 eV.", "At 633 nm, by axis, ε is 17 + 17i across c and −14 + 48i along c. Depending on the polarisation, it reflects 47% across c and 71% along c, a contrast of 25 points by the unrounded values.", "The absorption of a small sphere of it in water has no strong, clear peak between 0.5 and 5 eV, but rises to 32 μm² per μm³ by 5 eV. The sphere's plasmon needs ε₁ near −3.5 and a small ε₂.", "From 1.85 eV to 3.73 eV, ε₁ is negative for one polarisation and positive for another, and that is the widest of several such stretches. But to count as hyperbolic it has to be larger in size than ε₂ in both, and no such range is 0.05 eV wide. Within that stretch it comes nearest at 2.32 eV, where ε is 15 + 17i across c and −11 + 24i along c.", "The remaining notes are on the crystal's structure and ground state.", "Another structure of this formula, one from OQMD in space group Cmcm, lies 21 meV per atom below the crystal."]}, "run_times": {"this_property": ["r²SCAN single point with independent-particle optics (4 atoms, 972 k-points, 486-point k-mesh for the optics, 73 bands, k·p interpolation between the k-points): 45 s on 4 vCPUs (AMD EPYC)."]}}